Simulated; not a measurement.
{"formula": "WPd6Pt2", "space_group": "C2/m", "property": "relaxed structure and formation energy", "method": {"name": "r²SCAN", "program": "dft", "known_error": "On alloys and other crystals with few anions or none in our tests, it missed measured formation enthalpies by 0.05 eV per atom and volumes by 1.5% on average. Its competing phases and elements may have used any of our builds. Put on one zero, their energies agreed within 0.13 meV per atom in nine of ten, but about one magnetic run in fifty ended in another state."}, "notes": ["A learned potential took the relaxation's first steps, and DFT finished it. No distortion of lower symmetry was looked for, except any that an order of spins or orbitals brings, so the crystal may be unstable against one.", "The values with spin–orbit coupling rest on a further run, with no atom moved. All the others leave it out.", "The hull is built from a list of measured and predicted phases of these elements, in the same method. Most of those were relaxed by a learned potential and then loosely by DFT, which in a few left the potential's cell as it was.", "In our tests the cohesive energies of 22 transition metals missed by 0.4 eV per atom on average, and a compound carries its elements' errors in proportion.", "The states at the Fermi level are averaged over about 0.1 eV.", "A label such as Pd1 counts that element's sites, in the structure's order.", "The formation energy is relative to bcc W, fcc Pd (ferromagnetic in r²SCAN, unlike the real metal; the moments lower that metal by about 10 meV per Pd atom) and fcc Pt.", "Our list of phases has no other structure of this formula, so none was compared."], "values": {"formation_energy_eV_per_atom": -0.153, "energy_above_hull_meV_per_atom": 0, "cohesive_energy_eV_per_atom": 5.03, "band_gap_eV": 0.0, "states_at_fermi_level_per_eV_per_atom": 0.69, "unenhanced_sommerfeld_coefficient_mJ_per_K2_per_mol_of_atoms": 1.61, "density_g_per_cm3": 14.96, "volume_Å3_per_atom": 14.95, "magnetic_order": "none", "formation_energy_with_spin_orbit_eV_per_atom": -0.147, "band_gap_with_spin_orbit_eV": 0.0, "states_at_fermi_level_with_spin_orbit_per_eV_per_atom": 0.68, "dimensions_of_bonding": 3, "is_polar": false, "nearest_neighbours_Å": {"Pd–Pt": 2.69, "W–Pd": 2.72, "W–Pt": 2.72, "Pd–Pd": 2.73}, "neighbours": {"W": "4 Pt at 2.72 Å and 8 Pd (4 at 2.72, 2 at 2.73 and 2 at 2.75 Å) [cuboctahedron]", "Pd1": "1 W at 2.73 Å, 4 Pt (2 at 2.74 and 2 at 2.83 Å) and 7 Pd at 2.75 to 2.82 Å [cuboctahedron]", "Pd2": "8 Pd at 2.73 to 2.81 Å, 1 W at 2.75 Å and 3 Pt (2 at 2.76 and 1 at 2.86 Å) [cuboctahedron]", "Pd3": "2 Pt at 2.69 and 2.70 Å, 2 W at 2.72 Å and 8 Pd at 2.73 to 2.84 Å [cuboctahedron]", "Pt": "9 Pd at 2.69 to 2.86 Å, 2 W at 2.72 Å and 1 Pt at 2.84 Å [cuboctahedron]"}, "shortest_distances_of_other_pairs_Å": {"W–W": 3.89}, "lowest_mixture_of_other_formulas": [{"formula": "WPd8", "space_group": "I4/mmm", "share_of_atoms": 0.5, "formation_energy_eV_per_atom": -0.107, "structure_is_from": "Alexandria"}, {"formula": "WPd4Pt4", "space_group": "I4/mmm", "share_of_atoms": 0.5, "formation_energy_eV_per_atom": -0.179, "structure_is_from": "Alexandria"}], "energy_above_that_mixture_meV_per_atom": -10}, "structure": {"cell": {"a": 11.768, "b": 3.887, "c": 6.198, "beta": 108.29}, "sites": [["W", "2a", 0, 0, 0], ["Pd", "4i", 0.111, 0, 0.6735], ["Pd", "4i", 0.2201, 0, 0.3293], ["Pd", "4i", 0.3372, 0, 0.997], ["Pt", "4i", 0.4475, 0, 0.6771]], "relaxed_in": "r²SCAN", "before_relaxation": {"source": "a calculated one from the Alexandria database", "space_group": "C2/m", "cell": {"a": 11.872, "b": 3.929, "c": 6.245, "beta": 108.28}, "sites": [["W", "2a", 0, 0, 0], ["Pd", "4i", 0.1108, 0, 0.673], ["Pd", "4i", 0.2201, 0, 0.3293], ["Pd", "4i", 0.3373, 0, 0.9973], ["Pt", "4i", 0.4475, 0, 0.6772]]}}, "notes_on_the_results": {"notes": ["The relaxed crystal is itself among the listed phases, one from Alexandria.", "No lower state came from starting with parallel spins."]}, "run_times": {"relaxation_and_ground_state": ["The learned potential PET-MAD, first guess at the structure, which DFT may not use (9 atoms): 19 s on 4 vCPUs (AMD EPYC).", "r²SCAN single point, 4 runs (9 atoms): from 12 s (72 k-points, spin-polarised) to 23 s (225 k-points, spin-polarised, light settings) on 4 vCPUs (AMD EPYC), summing to 69 s.", "r²SCAN single point (9 atoms, 720 k-points): 13 s on 16 vCPUs (AMD EPYC).", "r²SCAN relaxation (9 atoms, 288 k-points, 5 steps): 13 s on 16 vCPUs (AMD EPYC).", "r²SCAN single point with band energies (9 atoms, 360 k-points, bands at 463 k-points): 21 s on 16 vCPUs (AMD EPYC).", "r²SCAN single point with density of states (9 atoms, 196 k-points, 1,568-point k-mesh for the density of states): 12 s on 16 vCPUs (AMD EPYC).", "r²SCAN+SOC single point with density of states (9 atoms, 196 k-points, 1,568-point k-mesh for the density of states): 53 s on 16 vCPUs (AMD EPYC).", "Together these used 36 vCPU-minutes."]}}